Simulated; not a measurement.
{"formula": "Li2Sr2UTe5", "space_group": "C2/m", "property": "electric field gradients and quadrupole couplings", "method": {"name": "r²SCAN+rVV10", "program": "dft", "known_error": "In our tests on 74 crystals, none a known magnet or with a U, 83 quadrupole couplings lay typically 10% from the measured ones, but small ones can be far off, and in four salts with nearly degenerate d orbitals Fe's Mössbauer splittings were mostly 1.6 to 3 times too large."}, "notes": ["The gradients are for atoms at rest. Vzz is the tensor's principal value of largest size. A coupling is the size of eQVzz/h, for the isotope's tabulated quadrupole moment Q (Stone, IAEA, INDC(NDS)-0833, 2021). A site's number counts its element's sites in the structure's order.", "Spin–orbit coupling is left out, which can move the gradients at and beside U and Te. In our tests it moved some heavy elements' by next to nothing, and Bi's in Bi₂Se₃ by over half.", "The gradients are those of the magnetic state, whose order, uneven filling of the orbitals or slight distortion can give a site a gradient or an asymmetry that the structure's symmetry forbids. Where it makes a site's atoms differ, the largest is given. An NQR line leaves out the hyperfine field of that order, which would split it.", "The remaining notes are on the crystal's structure and ground state.", "A partly filled 5f shell has several states in r²SCAN, and a calculation can end in one that is up to 0.1 eV per atom above the lowest, with another gap and another ranking of the magnetic orders.", "The ground state's moments on uranium are the spins alone, without the orbital moments that spin–orbit coupling brings. The real moments on uranium, and their order, may be quite different, or they may vanish.", "The ground state's two gaps alone don't show whether spin–orbit coupling has inverted the bands.", "With spin–orbit coupling a gap in r²SCAN+rVV10 is usually too narrow, unless the bands are inverted, so it needn't be nearer the real one than the gap without.", "r²SCAN+rVV10 can choose the wrong magnetic order, or give one to a crystal that really has none."], "caution": "Some of these results are doubtful; see the notes after them.", "structure": {"cell": {"a": 14.839, "b": 4.48, "c": 10.984, "beta": 120.46}, "sites": [["Li", "4i", 0.4129, 0, 0.6633], ["Sr", "4i", 0.1648, 0, 0.7296], ["U", "2a", 0, 0, 0], ["Te", "2d", 0, 0.5, 0.5], ["Te", "4i", 0.1775, 0, 0.3008], ["Te", "4i", 0.3876, 0, 0.0696]], "relaxed_in": "r²SCAN+rVV10", "starting_structure": "a calculated one, made by putting other elements into a structure from the Materials Project or the Crystallography Open Database and relaxing it with the learned potential PET-OMat"}, "values": {"sites": {"Li": {"Vzz_1e21_V_per_m2": 0.078, "asymmetry": 0.8, "Vzz_axis": "towards a neighbouring Te", "isotope": "7Li", "quadrupole_coupling_size_MHz": 0.076, "highest_NQR_line_MHz": 0.042}, "Sr": {"Vzz_1e21_V_per_m2": 2.74, "asymmetry": 0.39, "isotope": "87Sr", "quadrupole_coupling_size_MHz": 20.2, "highest_NQR_line_MHz": 3.32}, "U": {"Vzz_1e21_V_per_m2": null}, "Te1": {"Vzz_1e21_V_per_m2": 1.68, "asymmetry": 0.29}, "Te2": {"Vzz_1e21_V_per_m2": -2.0, "asymmetry": 0.85}, "Te3": {"Vzz_1e21_V_per_m2": -1.26, "asymmetry": 0.62}}}, "ground_state": {"method": "r²SCAN+rVV10", "program": "dft", "energy_above_hull_meV_per_atom": 39, "magnetic_order": "antiferromagnetic"}, "notes_on_the_results": {"notes": ["In 10²¹ V/m², Vzz comes out as −3.6 (asymmetry 0.40) at U. That isn't given as a value, since the f shell may be partly filled, and this calculation can't be relied on for which of its orbitals are filled.", "Where the asymmetry is near 1, Vzz's sign and axis say little.", "The remaining notes are on the crystal's structure and ground state.", "In r²SCAN+rVV10, a gap as narrow as this crystal's is often half the real one, or less."]}, "run_times": {"this_property": ["r²SCAN+rVV10 single point with electric field gradients (20 atoms, 80 k-points, spin-polarised): 2.6 min on 16 vCPUs (Intel Xeon)."]}}